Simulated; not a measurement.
{"formula": "Y2NiFeO6", "space_group": "P2_1/c", "property": "band gap", "method": {"name": "HSE06, without phonons or spin–orbit coupling", "program": "dft", "known_error": "In our tests HSE06 and r²SCAN disagreed on which magnets are half-metals, as on Co₂MnSi and Co₂FeSi, and we have no test of one spin's gap against measurement."}, "notes": ["HSE06 exaggerates a metal's splitting of the spins, and can make a half-metal of one that really has no such gap, or no moments.", "The calculation keeps the crystal's symmetry, so it could miss a gap that needs orbitals or charges to order, or atoms to pair.", "The remaining notes are on the crystal's structure and ground state.", "r²SCAN+U can choose the wrong magnetic order, or give one to a crystal that really has none."], "caution": "Some of these results are doubtful; see the notes after them.", "values": {"band_gap_eV": 0.0, "gap_of_one_spin_eV": 3.72, "sizes_of_the_largest_moments_within_atomic_spheres_μB": {"Fe": 3.78, "Ni": 1.44}}, "structure": {"cell": {"a": 5.231, "b": 5.605, "c": 9.116, "beta": 124.65}, "sites": [["Y", "4e", 0.23, 0.075, 0.7498], ["Ni", "2a", 0, 0, 0], ["Fe", "2d", 0.5, 0, 0.5], ["O", "4e", 0.1447, 0.1886, 0.4472], ["O", "4e", 0.2534, 0.6961, 0.4447], ["O", "4e", 0.3589, 0.0338, 0.252]], "relaxed_in": "r²SCAN+U (U = 2.4 eV on Ni and 2.5 eV on Fe)", "starting_structure": "a calculated one from the Alexandria database"}, "ground_state": {"method": "r²SCAN+U", "program": "dft", "energy_above_hull_meV_per_atom": 12, "band_gap_eV": 0.0, "magnetic_order": "ferromagnetic"}, "notes_on_the_results": {"notes": ["Those differ slightly, which adds to the error of any difference between the runs, and can by itself fail a check.", "It is a half-metal in HSE06: the minority spin has a gap of 3.72 eV, with the Fermi level about 1.7 eV above the gap's lower edge.", "HSE06's result is from a start with the d or f orbitals filled another way.", "From the usual start a spin shrank or turned over, and the run ended 37 meV per atom higher, with no atom moved.", "In r²SCAN+U it is a half-metal too.", "The remaining notes are on the crystal's structure and ground state.", "The crystal comes out as a metal with its U, which suits insulators: a U favours moments, and an order of charges or orbitals that would open a gap can be missed."]}, "run_times": {"this_property": ["HSE06 single point with band energies (20 atoms, 80 k-points, bands at 10 k-points, spin-polarised): 74 min on 16 vCPUs (AMD EPYC).", "PBEsol+U single point, 2 runs (20 atoms, 12 k-points, spin-polarised): 9 to 10 s each on 4 vCPUs (AMD EPYC).", "PBEsol+U search for the lowest filling of the orbitals (20 atoms, 12 k-points, spin-polarised, light settings): 25 s on 4 vCPUs (AMD EPYC).", "HSE06 single point with band energies (20 atoms, 80 k-points, bands at 10 k-points, spin-polarised): 2.4 min on 16 vCPUs (AMD EPYC).", "Together these used 20 vCPU-hours."]}}